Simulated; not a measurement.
{"formula": "GaP", "space_group": "P4_2/mnm", "property": "refractive index and optical absorption", "method": {"name": "r²SCAN by independent particles, moved to HSE06's gap, without excitons, local fields, phonons or spin–orbit coupling", "program": "dft", "known_error": "In our tests on 54 crystals with direct gaps over 1.2 eV, it missed the refractive index measured below the gap by 3% on average, while Abbe numbers were about a quarter too high, and absorption near the edge was often only half the measured."}, "notes": ["The onsets share the error of HSE06's gap. In our tests on 150 semiconductors to which it gave 1 to 4 eV, HSE06 missed the measured gap by 0.3 eV on average, and was up to about 1 eV too narrow in ionic ones.", "The remaining notes are on the crystal's structure and ground state.", "The gap in r²SCAN is typically 20 to 30% too narrow, by our tests."], "caution": "Some of these results are doubtful; see the notes after them.", "values": {"refractive_index_at_long_wavelengths": 2.91, "electronic_permittivity": 8.47, "refractive_index_at_589_nm": 3.19, "refractive_index_at_589_nm_by_polarisation": {"across c": 3.23, "along c": 3.09}, "birefringence_at_long_wavelengths": 0.073, "birefringence_at_589_nm": 0.14, "abbe_number": null, "onset_of_direct_absorption_at_1_per_μm_eV": 2.71, "onset_above_band_gap_eV": 0.85, "onset_of_direct_absorption_at_10_per_μm_eV": 3.46, "direct_absorption_at_589_nm_per_μm": 0.064, "efficiency_of_an_ideal_solar_cell_0.5_μm_thick_by_direct_absorption_percent": 7.7}, "measured": ["Measured on GaP (cubic, F-43m): electronic permittivity 9.11.", "Measured on GaP (F-43m): electronic permittivity 9.1 (optical dielectric constant).", "Measured on GaP (F-43m): electronic permittivity 9.11 (300 K).", "Measured on GaP (F-43m): refractive index 3.0379 (at 2000 nm, minimum deviation in a prism).", "Measured on GaP (F-43m): refractive index 3.2 (optical region).", "Measured on GaP (F-43m): refractive index 3.45 (at 560 nm).", "Measured on GaP (F-43m): refractive index 3.0137 (at 4000 nm, minimum deviation).", "Measured on GaP (F-43m): refractive index 3.209 (at 775 nm).", "Measured on GaP (zincblende, F-43m): refractive index 3.452 (300 K).", "Measured on GaP (sphalerite, F-43m): refractive index 3.37."], "structure": {"cell": {"a": 6.655, "c": 3.859}, "sites": [["Ga", "4f", 0.1758, 0.1758, 0], ["P", "4g", 0.1832, 0.8168, 0]], "relaxed_in": "r²SCAN", "starting_structure": "a calculated one from the Alexandria database"}, "ground_state": {"method": "r²SCAN", "program": "dft", "energy_above_hull_meV_per_atom": 91, "magnetic_order": "none"}, "notes_on_the_results": {"notes": ["Every transition is moved up by 0.44 eV, which makes the least direct gap 2.09 eV, as in HSE06. The band gap in HSE06 is 1.86 eV, and without phonons nothing is absorbed between the two.", "The transition across r²SCAN's least direct gap, at Γ, is weak: its Kane energy 2|p|²/m is 0.25 eV, as a mean over polarisations (0.38 across c and 0.00 along c). That is summed over the 2 transitions within about 0.03 eV of the lowest. The first transition at that point whose mean Kane energy is 1 eV or more lies 0.78 eV higher.", "Direct absorption that is under 1 per μm, but can still matter in a thick piece, begins at the least direct gap of 2.09 eV.", "Some polarisation reaches 1 per μm at 2.64 eV, and at 3.01 eV all of them do, a spread of 0.37 eV. By axis, it is first reached at 2.64 eV across c and 3.01 eV along c.", "Up to 9 eV, the mean ε₂, smoothed, has peaks of 17 at 4.2 eV and 19 at 5.3 eV.", "Light of 589 nm lies above the direct gap, so the index there is the real part of a complex one, which we haven't tested and which can change fast with the wavelength. The mean index rises by 0.2509 from 656 to 486 nm, for an Abbe number of 8.7, which doesn't count, since the crystal absorbs at or near those wavelengths.", "Sunlight (AM1.5G) offers 17.9 mA/cm² above the band gap of 1.86 eV, of which a film 500 nm thick on a mirror, with no reflection at its front, absorbs 5.5 by direct transitions. With only the radiative loss of a perfect absorber with that gap, a film's efficiency would be 7.7%.", "The remaining notes are on the crystal's structure and ground state.", "The crystal lies 91 meV per atom above another structure of this formula, a measured one (COD 9008846) in space group F-43m."]}, "run_times": {"this_property": ["HSE06 single point with band energies (8 atoms, 108 k-points, bands at 3 k-points): 17 s on 16 vCPUs (AMD EPYC).", "r²SCAN single point with independent-particle optics, 2 runs (8 atoms, 90 k-points): 8 s (1 k-point for the optics, 14 empty bands) and 73 s (33 empty bands) on 4 vCPUs (AMD EPYC).", "Together these used 9.9 vCPU-minutes."]}}